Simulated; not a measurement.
{"formula": "Ba4BiSbO", "space_group": "I4mm", "property": "Seebeck coefficient against doping and temperature", "of": {"carriers": "holes"}, "method": {"name": "Boltzmann equation at a constant relaxation time, on r²SCAN's bands with spin–orbit coupling and without rVV10", "program": "The DFT code and BoltzTraP2 26.3.1", "known_error": "In our tests on 18 doped crystals with gaps under 1 eV in r²SCAN, it missed 76 measured coefficients by 24 μV/K in the median, and nine in ten by under 100. Our checks add no k-points between the lines that a note describes, so a value can occasionally be off by several times what they show, above all where many bands cross near an edge, as in a supercell."}, "notes": ["Each mass is that of one parabolic band with as many holes and the same conductivity or Seebeck coefficient. Those are of the holes alone, and count the undoped crystal's own among them.", "While one sign of carrier conducts, the coefficient depends on how the relaxation time changes with energy, and not on its length. The second set of values has scattering in proportion to the density of states, which in doped crystals missed measurements by more, nearly always falling short, and sometimes had the wrong sign.", "The highest power factor is sought among the dopings of 10¹⁷ to 10²¹ per cm³ that give the coefficient the carriers' own sign, and leave the Fermi level within 0.5 eV of the gap.", "Doping only moves the Fermi level in the static crystal's bands, which is crude at 10²¹ per cm³. Phonon drag and polarons are left out, and whether the crystal can be so doped or so heated isn't calculated.", "The remaining notes are on the crystal's structure and ground state.", "The ground state's two gaps alone don't show whether spin–orbit coupling has inverted the bands.", "Without spin–orbit coupling, the gap in r²SCAN+rVV10 of a compound of Pb, Bi or Po can be far wider than the real one, as it is in PbTe and Bi₂Te₃.", "With spin–orbit coupling a gap in r²SCAN+rVV10 is usually too narrow, unless the bands are inverted, so it needn't be nearer the real one than the gap without."], "caution": "Some of these results are doubtful; see the notes after them.", "values": {"net_doping_per_cm3": [1e+18, 1e+19, 1e+20, 1e+21], "seebeck_coefficient_microvolt_per_K": {"300 K": [354, 173, 55, 28], "600 K": [449, 265, 106, 54], "900 K": [152, 317, 157, 76]}, "seebeck_coefficient_with_scattering_by_density_of_states_microvolt_per_K": {"300 K": [291, 111, 13, -18], "600 K": [372, 192, 37, -32], "900 K": [53, 232, 73, -34]}, "seebeck_coefficient_by_axis_microvolt_per_K": {"a": {"300 K": [354, 174, 56, 27], "600 K": [450, 267, 107, 53], "900 K": [168, 318, 157, 74]}, "c": {"300 K": [341, 155, 6, 41], "600 K": [402, 231, 81, 84], "900 K": [-138, 278, 172, 120]}}, "conductivity_over_relaxation_time_1e18_per_ohm_m_s": {"300 K": [0.11, 1.0, 6.9, 21], "600 K": [0.084, 0.8, 5.9, 21], "900 K": [0.15, 0.61, 4.7, 20]}, "conductivity_over_relaxation_time_by_axis_1e18_per_ohm_m_s": {"a": {"300 K": [0.16, 1.5, 10, 29], "600 K": [0.12, 1.2, 8.6, 30], "900 K": [0.21, 0.88, 6.9, 29]}, "c": {"300 K": [0.014, 0.13, 0.49, 3.6], "600 K": [0.0091, 0.082, 0.43, 3.2], "900 K": [0.024, 0.058, 0.39, 2.9]}}, "undoped_seebeck_coefficient_microvolt_per_K": {"300 K": -6, "600 K": -24, "900 K": -37}, "undoped_seebeck_coefficient_with_scattering_by_density_of_states_microvolt_per_K": {"300 K": -162, "600 K": -126, "900 K": -100}, "undoped_seebeck_coefficient_by_axis_microvolt_per_K": {"a": {"300 K": 23, "600 K": -2, "900 K": -18}, "c": {"300 K": -405, "600 K": -334, "900 K": -292}}, "undoped_conductivity_over_relaxation_time_1e18_per_ohm_m_s": {"300 K": 2.6e-05, "600 K": 0.014, "900 K": 0.14}, "undoped_conductivity_over_relaxation_time_by_axis_1e18_per_ohm_m_s": {"a": {"300 K": 3.6e-05, "600 K": 0.019, "900 K": 0.2}, "c": {"300 K": 5.2e-06, "600 K": 0.0028, "900 K": 0.029}}, "undoped_carriers_of_each_sign_per_cm3": {"300 K": 110000000000000.0, "600 K": 7.7e+16, "900 K": 1e+18}, "fermi_level_below_the_valence_band_top_eV": {"300 K": [-0.04, 0.03, 0.17, 0.45], "600 K": [-0.15, -0.02, 0.14, 0.44], "900 K": [-0.25, -0.11, 0.1, 0.41]}, "conductivity_mass_in_electron_masses": {"300 K": [0.25, 0.27, 0.41, 1.4], "600 K": [0.34, 0.35, 0.48, 1.3], "900 K": [0.46, 0.47, 0.6, 1.4]}, "seebeck_mass_in_electron_masses": {"300 K": [0.34, 0.35, 0.4, 0.94], "600 K": [0.38, 0.39, 0.42, 0.92], "900 K": [0.43, 0.43, 0.47, 0.88]}, "highest_power_factor_over_relaxation_time_1e10_W_per_m_K2_s": {"300 K": 3.2, "600 K": 7.5, "900 K": 12}, "doping_at_that_power_factor_per_cm3": {"300 K": 2e+19, "600 K": 4e+19, "900 K": 1e+20}, "seebeck_coefficient_at_that_power_factor_microvolt_per_K": {"300 K": 136, "600 K": 158, "900 K": 160}, "gap_of_these_bands_eV": 0.55}, "structure": {"cell": {"a": 5.237, "c": 18.701}, "sites": [["Ba", "2a", 0, 0, 0], ["Ba", "2a", 0, 0, 0.3462], ["Ba", "4b", 0, 0.5, 0.1625], ["Bi", "2a", 0, 0, 0.8028], ["Sb", "2a", 0, 0, 0.5291], ["O", "2a", 0, 0, 0.1426]], "relaxed_in": "r²SCAN+rVV10", "starting_structure": "a calculated one, made by putting other elements into a structure from the Materials Project or the Crystallography Open Database and relaxing it with the learned potential PET-OMat"}, "ground_state": {"method": "r²SCAN+rVV10", "program": "dft", "energy_above_hull_meV_per_atom": 0, "magnetic_order": "none"}, "notes_on_the_results": {"notes": ["The undoped crystal's own electrons and holes change the coefficient by 10 μV/K or more up to 10¹⁹ per cm³ at 900 K, and the second set's often at heavier doping and lower temperature too. Those values hang on the gap, and on giving electrons and holes the same relaxation time. r²SCAN usually makes a gap too narrow. HSE06 gives these bands a gap of 0.70 eV.", "The bands have a gap of 0.55 eV, against a gap of 0.92 eV without spin–orbit coupling.", "Within 0.3 eV of their top, the valence bands have maxima at the zone-boundary point k = (0, 0, 1) (one valley). Here k is in the reciprocal axes of the conventional cell. Valleys with a barrier of under 15 meV between them count as one. Where two bands cross, the interpolation can make the crossing look like a valley.", "The sums count the calculated bands' states within 1.2 eV of the band edges, with BoltzTraP2's limit on the Fermi function's argument (fd._FD_XMAX) set to 60. For the second set, our script finds the mean squared velocity at each energy in bins of 0.005 meV, on up to eight randomly shifted k-meshes.", "BoltzTraP2 interpolated the bands from 176 k-points that symmetry leaves distinct, and misses further points near the edges by about 1 meV. The crystal's lattice planes lie up to 9.4 Å apart, so each k-point near a band edge was put on a line of 12 across the zone, at right angles to those planes. As a check, the sums were repeated with lines of half as many, and with a Fourier series that is smoother from one line to the next, each time with other random shifts. That changes the given tables of Seebeck coefficients and conductivities by 2% or less, with a coefficient's size taken as at least 86 μV/K and at most 500.", "The undoped values hang on the gap, and the coefficient above all on the assumption that electrons and holes have the same relaxation time. At 300 and 600 K they hold only for a perfect crystal, since a real one's defects can outnumber so few carriers.", "The values without an axis are for grains of all orientations side by side. It can conduct under 5% as well along c as it does at best, so the coefficient there is of little use, and a few carriers of the other sign can set it."]}, "run_times": {"this_property": ["r²SCAN single point, 2 runs (7 atoms): 7 s (36 k-points) and 25 s (147 k-points) on 4 vCPUs.", "r²SCAN single point with band energies, 2 runs (7 atoms, 36 k-points): 15 s (bands at 10 k-points) and 20 s (bands at 50 k-points) on 4 vCPUs.", "r²SCAN+SOC single point with band energies, 3 runs (7 atoms, 36 k-points): from 11 s (bands at 20 k-points) to 17 s (bands at 47 k-points) on 16 vCPUs (AMD EPYC), summing to 42 s.", "r²SCAN+SOC single point with band energies (7 atoms, 36 k-points, bands at 11 k-points): 25 s on 4 vCPUs (AMD EPYC).", "r²SCAN+SOC single point with band energies (7 atoms, 36 k-points, bands at 100 k-points): 4.5 min on 4 vCPUs (Intel Xeon).", "BoltzTraP2, band interpolation and Boltzmann transport, 3 runs (7 atoms, 20 bands): from 19 s to 34 s (both of those: 176 irreducible k-points) on 4 vCPUs (AMD EPYC), summing to 84 s.", "BoltzTraP2, band interpolation and search for valleys (7 atoms, 20 bands, 82 irreducible k-points): 7 s on 4 vCPUs (AMD EPYC).", "Together these used 41 vCPU-minutes."]}}